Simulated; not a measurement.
{"formula": "Sc6Co2Sn", "space_group": "Immm", "property": "plasma frequency and Fermi velocity", "method": {"name": "r²SCAN", "program": "The DFT code and BoltzTraP2 26.3.1", "known_error": "In our tests on 28 metals, its plasma frequencies missed the measured ones by 13% in the median and were mostly too high, most of all in the magnets Fe and FeSn, at 1.7 and 2.6 times the measured."}, "notes": ["BoltzTraP2 interpolated the bands from 677 irreducible k-points. The sums over the Fermi surface are at 300 K, without spin–orbit coupling. The plasma frequency is Drude's, unscreened. All electrons are taken to have one mean free path λ, which isn't calculated. Correlations that make electrons heavier are left out.", "These are the figures of the magnetic order that is given, and can change much with that order.", "The remaining notes are on the crystal's structure and ground state.", "r²SCAN puts the magnetic metals Cr, Fe and Co too low in energy beside many of their compounds, so one that has been made can seem unstable, most of all where that element is among its competing phases."], "caution": "The crystal's structure or ground state is in some doubt; see the notes after the results.", "structure": {"cell": {"a": 8.831, "b": 8.931, "c": 9.215}, "sites": [["Sc", "8l", 0, 0.2847, 0.2354], ["Sc", "8m", 0.1922, 0, 0.176], ["Sc", "8n", 0.2842, 0.3128, 0], ["Co", "4g", 0, 0.1545, 0], ["Co", "4i", 0, 0, 0.3814], ["Sn", "2b", 0, 0.5, 0.5], ["Sn", "2d", 0.5, 0, 0.5]], "relaxed_in": "r²SCAN", "starting_structure": "a calculated one from the Alexandria database"}, "values": {"plasma_frequency_eV": 1.4, "rms_fermi_velocity_1e5_m_per_s": 1.69, "resistivity_times_mean_free_path_1e-16_ohm_m2": 47.1, "lowest_plasma_frequency_eV": 1.11, "highest_plasma_frequency_eV": 1.55, "resistivity_times_mean_free_path_along_best_axis_1e-16_ohm_m2": 38.0, "resistivity_times_mean_free_path_along_worst_axis_1e-16_ohm_m2": 66.0, "spin_polarisation_of_current_percent": 1}, "ground_state": {"method": "r²SCAN", "program": "dft", "energy_above_hull_meV_per_atom": 17, "magnetic_order": "ferrimagnetic", "kind_of_order_is_decided_in_this_method": false}, "notes_on_the_results": {"notes": ["The plasma frequency is 1.55 eV along a, 1.49 along c and 1.11 along b, with a root mean square of 1.40.", "The resistivity times λ is 38.0 × 10⁻¹⁶ Ω m² along a, 44.9 along c and 66.0 along b, with a harmonic mean of 47.1.", "The mean plasma frequency is 0.99 eV for the majority spin and 0.98 eV for the minority spin, which add in squares. In these sums the two spins have 0.25 and 0.28 states per eV and atom, with root-mean-square velocities of 1.75 and 1.64 × 10⁵ m/s. With one relaxation time, the current's spin polarisation is 1%, in favour of the majority spin.", "The remaining notes are on the crystal's structure and ground state.", "The magnetic order is undecided, since the lowest states are too close to rank with confidence. DFT often gives a metal weak moments that the real one lacks, so this one's may not be real."]}, "run_times": {"this_property": ["r²SCAN single point with band energies, 8 runs (18 atoms, 256 k-points, spin-polarised): from 66 s (bands at 46 k-points) to 3.3 min (bands at 320 k-points) on 16 vCPUs (AMD EPYC), summing to 19 min.", "BoltzTraP2, band interpolation and Boltzmann transport, 4 runs (18 atoms, 18 bands): from 6 s (46 irreducible k-points) to 10 s (677 irreducible k-points) on 4 vCPUs (Intel Xeon), summing to 31 s.", "Together these used 5.0 vCPU-hours."]}}